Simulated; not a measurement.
{"formula": "Rh2NbIn", "space_group": "Fm-3m", "property": "orbital make-up of the electronic states", "method": {"name": "r²SCAN, with Löwdin's projections of the states", "program": "our DFT code", "known_error": "In our tests on 61 crystals, our DFT code and VASP agreed within 0.05 eV on a centre and 1 point on a share nine times in ten, but another choice of orbitals often changes a share by 10 to 60% of itself, and typically moves a centre by 0.1 eV, or by 0.3 for an early metal's d and 0.7 for a metal's p."}, "notes": ["Our DFT code projects the states on free atoms' orbitals, made orthogonal by Löwdin's method, and our own script averages over energy, so counts and shares are approximate.", "A shell's centre is the mean energy of the middle 80% of its filled states, over all its element's atoms, and its marks are the means around their 10% and 90% points. Its count includes its share of the bonds, so a formally empty shell has one too.", "Energies are from the Fermi level, and states are counted down to −12 eV, or −17 for Nb 4d, In 5s and In 5p. A shell may have gaps between its marks, so its centre is a mean and needn't be a level. Weight in a distant band can pull a mark far out, and the centre too.", "Densities of states are of both spins, and are converged to about 5%, except beside narrow peaks and in dips. Those at the Fermi level are averaged over about 0.1 eV, so beside a steep edge they take in its tail.", "The rest of the states lies in shells that aren't named, such as most elements' outer s, or in no orbital, as between the atoms. Most metals' empty p shells aren't projected on, so their neighbours' counts and shares take in part of that weight.", "These states are calculated without spin–orbit coupling, which would split In 5p."], "caution": "The crystal's structure or ground state is in some doubt; see the notes after the results.", "values": {"filled_shells": {"Rh 4d": {"electrons_per_atom": 8.3, "centre_eV": -3.16, "lower_mark_eV": -4.8, "upper_mark_eV": -1.4}, "Nb 4d": {"electrons_per_atom": 4.0, "centre_eV": -3.33, "lower_mark_eV": -5.7, "upper_mark_eV": -0.6}, "In 5s": {"electrons_per_atom": 1.1, "centre_eV": -7.18, "lower_mark_eV": -8.5, "upper_mark_eV": -2.6}, "In 5p": {"electrons_per_atom": 2.3, "centre_eV": -3.9, "lower_mark_eV": -5.8, "upper_mark_eV": -1.1}}, "states_at_the_fermi_level_per_eV_per_atom": 0.92, "mean_states_per_eV_per_atom_in_ranges_from_the_fermi_level": {"−1.5 to 0 eV": 0.41, "−0.3 to 0 eV": 0.85, "0 to 0.3 eV": 1.04, "0 to 1.5 eV": 1.05}, "shares_at_the_fermi_level_percent": {"Rh 4d": 52, "Nb 4d": 36, "In 5p": 7, "the rest": 4}, "states_at_the_fermi_level_per_eV_per_atom_of_its_element": {"Rh 4d": 0.96, "Nb 4d": 1.32, "In 5s": 0.018, "In 5p": 0.27}}, "structure": {"cell": {"a": 6.384}, "sites": [["Rh", "8c", 0.25, 0.25, 0.25], ["Nb", "4a", 0, 0, 0], ["In", "4b", 0.5, 0.5, 0.5]], "relaxed_in": "r²SCAN", "starting_structure": "a calculated one from the Alexandria database"}, "ground_state": {"method": "r²SCAN", "program": "our DFT code", "energy_above_hull_meV_per_atom": 80, "magnetic_order": "ferromagnetic"}, "notes_on_the_results": {"notes": ["Within 1.5 eV of the Fermi level the density of states, per eV and atom and averaged over about 0.1 eV, is highest (1.32) at +1.05 eV. Within 1.5 eV of the Fermi level it is lowest (0.13) at −1.05 eV.", "The remaining notes are on the crystal's structure and ground state.", "The crystal lies 80 meV per atom above another structure of this formula, one from OQMD in space group I4/mmm.", "DFT often gives a metal weak moments that the real one lacks, so this one's may not be real.", "The ground state leaves out spin–orbit coupling, which is strong on Rh, and can change or remove the moments, and with them the order and any gap."]}, "run_times": {"this_property": ["Our DFT code, r²SCAN single point with density of states (4 atoms, 10×10×10 k-mesh, 18×18×18 k-mesh for the density of states, spin-polarised): 69 s on 4 vCPUs (Intel Xeon)."]}}